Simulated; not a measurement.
{"property": "binding energies and charge levels of a defect pair", "host": "3C-SiC", "formula": "SiC", "space_group": "F-43m", "defect": "Al on a site of Si next to a vacancy of C", "symbol": "Al_Si–v_C", "method": "The defects' values and the gaps are calculated by DFT, and not measured. The main ones are the hybrid HSE06's, with r²SCAN's beside them where those were obtained. The program is the DFT code, a plane-wave PAW code, at 420 eV, with one mean-value k-point in each supercell. In every functional the cell is held at r²SCAN's lattice, and the host's sites and the distances between them are r²SCAN's. At each charge r²SCAN relaxed many starts in the small cell (sites, bonds made or broken, spins and random moves), and the best of those in the main cell. HSE06 then relaxed the best few at the charges that might be stable, with further starts where a carrier might settle on one atom. In the main cell the lowest states' energies add r²SCAN's change from that k-point to a 2×2×2 mesh. Charged cells have Kumagai and Oba's correction (Phys. Rev. B 89, 195205), by our own code, with the static permittivity. Band edges are the perfect crystal's in the same functional, a hybrid's from a coarse mesh plus r²SCAN's change to a fine one, and they aren't shifted to the measured gap. As a check of the size, r²SCAN's lowest structures were relaxed again in the large cell. There is no spin–orbit coupling, dispersion term or vibrational energy. Each run's spin is collinear and fixed. Open shells with no net spin were tried only on dangling bonds in a covalent crystal, or where some moments had turned over by themselves. Holes on separate anions were mostly tried only with parallel spins, so their net spin is undecided.", "known_error": "Against 60 measured levels of pairs, most of them in Si and none a deep one in an oxide, this method's HSE06 missed by 0.09 eV on average and by at most 0.42, so close levels or spins may be in the wrong order, and 14 of the 60 came out metastable or at or beyond a band's edge. Against 18 measured binding energies HSE06 missed by 0.21 eV on average and by at most 0.74, nearly always binding too strongly. Other functionals' values weren't checked against measurements. Levels in wide-gap oxides and nitrides are probably less sure, since they move with the share of exact exchange. The large cell moved about 95% of r²SCAN's levels and bindings by 0.09 eV or less, though it tends to move a layered host's further. Searching 61 defects again, with three times the random moves, found a lower state in HSE06 for 5 of them, by 0.2 to 0.5 eV, and at 7 of 183 stable charges.", "definitions": "The two parts are nearest neighbours of their kinds of site, and an interstitial lies beside its partner or on an atom beside it. A binding energy is the separate parts' energy less the pair's, so it's positive where they attract. At a fixed charge the parts share it in the cheapest way that their counted states allow, which may leave a hole (h⁺) or an electron (e⁻) to the crystal. At a given Fermi level each has its own stable charge, and electrons come and go at that level. A neutral defect is the lowest of its neutral state and its charged ones with their carriers given to the crystal, at the band's edge or self-trapped. Each charge has the lowest sites, shape and spin that were found for it, so a level may join states on unlike sites. Levels are thermodynamic. Stable charges, structures and unlabelled values are HSE06's. A level at or just beyond an edge is of a localised state, and may lie inside the real gap, above all where HSE06's is too narrow. Another functional's values are for the same charges, from its own valence band, and may lie outside its own gap. They're left out where no such state was obtained in it, or its lowest isn't counted. A state isn't counted if a carrier has over 30% of its weight spread on the far half of the atoms, so shallow, hydrogen-like levels are missing, and such a donor or acceptor shows as charged across the gap. Nor is one in which the host breaks down at an extreme charge, by joining its anions with more holes than the parts bring or by further atoms leaving their sites, though most that have a milder charge's shape do count, as do most pairs with v_O at +2. Such states weren't searched in full. A state's energy is its cell's less the perfect cell's, with its electrons exchanged at the valence band's top and no reservoir for its atoms. Its nearest atoms are in Å from its middle. An atom's moment is the spin in its share of the cell, which can be a neighbour's dangling bond's. A small v is a vacancy.", "notes_with_values_in_HSE06_unless_they_name_another_method": ["Some of these results are doubtful; see the notes after them."], "band_gap_eV": {"HSE06": 2.23, "r2SCAN": 1.71}, "binding_energies": {"at_fixed_charge": [{"reaction": "Al_Si(-1) + v_C(+2) → Al_Si–v_C(+1)", "binding_eV": {"HSE06": 1.61, "r2SCAN": 1.54, "r2SCAN_in_the_large_cell": 1.54}}, {"reaction": "Al_Si(-1) + v_C(+1) → Al_Si–v_C(0)", "binding_eV": {"HSE06": 1.27, "r2SCAN": 1.19, "r2SCAN_in_the_large_cell": 1.19}}], "by_fermi_level_in_HSE06": [{"fermi_level": "the valence band's top", "reaction": "Al_Si(0) + v_C(+2) + e⁻ → Al_Si–v_C(+1)", "binding_eV": {"HSE06": 1.37}}, {"fermi_level": "mid-gap", "reaction": "Al_Si(-1) + v_C(+2) → Al_Si–v_C(+1)", "binding_eV": {"HSE06": 1.61}}, {"fermi_level": "the conduction band's bottom", "reaction": "Al_Si(-1) + v_C(0) → Al_Si–v_C(0) + e⁻", "binding_eV": {"HSE06": 0.86}}], "between_neutral_defects_in_HSE06": {"binding_eV": {"HSE06": 2.85}, "with_their_carriers_in_the_crystal": []}}, "stable_charges_in_HSE06": [1, 0], "charge_transition_levels": [{"transition": "(+1/0)", "above_valence_band_eV": {"HSE06": 2.09, "r2SCAN": 1.65, "r2SCAN_in_the_large_cell": 1.64}, "below_conduction_band_in_HSE06_eV": 0.13}], "parts_alone": {"Al_Si": {"stable_charges_in_HSE06": [0, -1], "charge_transition_levels": [{"transition": "(0/-1)", "above_valence_band_eV": {"HSE06": 0.24}, "below_conduction_band_in_HSE06_eV": 1.99}]}, "v_C": {"stable_charges_in_HSE06": [2, 1, 0], "charge_transition_levels": [{"transition": "(+2/+1)", "above_valence_band_eV": {"HSE06": 1.75, "r2SCAN": 1.3, "r2SCAN_in_the_large_cell": 1.29}, "below_conduction_band_in_HSE06_eV": 0.47}, {"transition": "(+1/0)", "above_valence_band_eV": {"HSE06": 1.82, "r2SCAN": 1.52, "r2SCAN_in_the_large_cell": 1.5}, "below_conduction_band_in_HSE06_eV": 0.41}]}}, "states": [{"method": "HSE06, with r²SCAN's change to the finer mesh in its energy", "charge": 3, "stable_for_fermi_levels_eV": null, "net_spin_μB": 0, "structure": "One Al lies 0.33 Å from a 4-fold site of Si, with 3 C at 1.91 Å. A 4-fold site of C is empty, 2.22 Å from the Al.", "energy_eV": {"HSE06": 352.458}, "of_which_Kumagai_Oba_correction_eV": 1.147}, {"method": "HSE06, with r²SCAN's change to the finer mesh in its energy", "charge": 2, "stable_for_fermi_levels_eV": null, "net_spin_μB": 1, "structure": "One Al lies on a 4-fold site of Si, with 3 C at 1.92 Å. A 4-fold site of C is empty, 2.08 Å from the Al. Its largest moments, in μB, are 0.15 on Si, 0.15 on Si, 0.15 on Si and 0.10 on Al.", "energy_eV": {"HSE06": 351.942}, "of_which_Kumagai_Oba_correction_eV": 0.46}, {"method": "HSE06, with r²SCAN's change to the finer mesh in its energy", "charge": 1, "stable_for_fermi_levels_eV": [0.0, 2.09], "net_spin_μB": 0, "structure": "One Al lies on a 4-fold site of Si, with 3 C at 1.94 Å. A 4-fold site of C is empty, 1.97 Å from the Al.", "energy_eV": {"HSE06": 351.546}, "of_which_Kumagai_Oba_correction_eV": 0.093, "nearest_atoms": ["Al 0.57 0.57 -0.57", "C 1.65 1.65 0.63", "C -0.63 1.65 -1.65", "C 1.65 -0.63 -1.65", "Si 0.58 -1.72 1.72", "Si -1.72 0.58 1.72", "Si -1.72 -1.72 -0.58"]}, {"method": "HSE06, with r²SCAN's change to the finer mesh in its energy", "charge": 0, "stable_for_fermi_levels_eV": [2.09, 2.23], "net_spin_μB": 1, "structure": "One Al lies on a 4-fold site of Si, with 3 C at 1.96 to 1.97 Å. A 4-fold site of C is empty, 1.87 Å from the Al. Its largest moments, in μB, are 0.36 on Si, 0.10 on Si and 0.10 on Si.", "energy_eV": {"HSE06": 353.641}, "of_which_Kumagai_Oba_correction_eV": 0, "nearest_atoms": ["Al -0.53 -0.53 -0.55", "Si 1.57 -0.55 1.71", "Si -0.55 1.57 1.71", "C -1.67 0.60 -1.67", "C 0.60 -1.67 -1.67", "C -1.66 -1.66 0.61", "Si 1.65 1.65 -0.64"]}, {"method": "HSE06, with r²SCAN's change to the finer mesh in its energy", "charge": -1, "stable_for_fermi_levels_eV": null, "net_spin_μB": 0, "structure": "One Al lies on a 4-fold site of Si, with 3 C at 1.96 to 2.05 Å. A 4-fold site of C is empty, 1.78 Å from the Al.", "energy_eV": {"HSE06": 356.139}, "of_which_Kumagai_Oba_correction_eV": 0.191}], "search": {"charges_tried": [-3, -2, -1, 0, 1, 2, 3], "r2SCAN_relaxations_in_the_small_cell": 283, "r2SCAN_relaxations_in_the_main_cell": 54, "HSE06_relaxations": 7}, "host_crystal": {"lattice": "relaxed in r²SCAN", "primitive_cell_Å": ["2.1781 -2.1781 0.0000", "-2.1781 0.0000 -2.1781", "2.1781 2.1781 0.0000"], "atoms_Å": ["Si 0.0000 0.0000 0.0000", "C 1.0891 -1.0891 -1.0891"], "static_permittivity_in_r2SCAN_xx_yy_zz": [9.8, 9.8, 9.8], "supercells": {"small": {"atoms": 90, "nearest_image_Å": 10.2}, "main": {"atoms": 216, "nearest_image_Å": 13.1, "matrix": [[-3, 0, 3], [-3, 0, -3], [-3, -6, -3]], "k_point": [0.23, -0.23, -0.25]}, "large": {"atoms": 512, "nearest_image_Å": 17.4}}}, "notes_on_the_results": {"notes_with_values_in_HSE06_unless_they_name_another_method": ["Al_Si(0) is at one k-point alone, with no change to the finer mesh."]}, "run_times": ["search of many r²SCAN relaxations, four at a time, in the small cell, 12 runs (89 to 90 atoms): 399 to 886 s each on 16 vCPUs (AMD EPYC).", "r²SCAN relaxation, in the main cell, 56 runs: 47 to 329 s each on 8 vCPUs (AMD EPYC, Intel Xeon).", "HSE06 band edges, in the primitive cell (2 atoms): 6 s on 32 vCPUs (AMD EPYC).", "r²SCAN band edges, in the primitive cell, 2 runs (2 atoms): 4 to 17 s each on 32 vCPUs (AMD EPYC).", "HSE06 relaxation, in the main cell, 8 runs: 5 to 11 s each on one H100.", "r²SCAN single point, in the main cell on 2×2×2 k-points, 15 runs: 59 to 157 s each on 16 vCPUs (AMD EPYC, Intel Xeon).", "r²SCAN single point, in the main cell, 5 runs: 32 to 65 s each on 8 vCPUs (AMD EPYC).", "r²SCAN relaxation, in the large cell, 4 runs: 6 to 10 s each on one H100."]}